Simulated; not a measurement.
{"formula": "PdSnSe4", "space_group": "P2/m", "property": "band gap", "method": {"name": "HSE06, without phonons or spin–orbit coupling, but for the values that name the coupling", "program": "dft", "known_error": "In our tests HSE06 closed several narrow gaps, of up to 0.3 eV, and an optical one of 0.75 eV. A zero can also be false where the real crystal has a lower symmetry."}, "notes": ["The calculation keeps the crystal's symmetry, so it could miss a gap that needs orbitals or charges to order, or atoms to pair."], "caution": "The crystal's structure or ground state is in some doubt; see the notes after the results.", "values": {"band_gap_eV": 0.0, "band_gap_with_spin_orbit_eV": 0.0}, "structure": {"cell": {"a": 5.611, "b": 3.795, "c": 6.514, "beta": 91.38}, "sites": [["Pd", "1a", 0, 0, 0], ["Sn", "1f", 0, 0.5, 0.5], ["Se", "2m", 0.2702, 0, 0.3214], ["Se", "2n", 0.2434, 0.5, 0.857]], "relaxed_in": "r²SCAN+rVV10", "starting_structure": "a calculated one from the Alexandria database"}, "ground_state": {"method": "r²SCAN+rVV10", "program": "dft", "energy_above_hull_meV_per_atom": 7, "band_gap_eV": 0.0, "band_gap_with_spin_orbit_eV": 0.0, "magnetic_order": "none"}, "notes_on_the_results": {"notes": ["The valence and conduction bands overlap, by at least 0.19 eV.", "When HSE06 is made self-consistent with spin–orbit coupling, any gap is still under 0.05 eV.", "The remaining notes are on the crystal's structure and ground state.", "The crystal lies 7 meV per atom above another structure of this formula, one from OQMD in space group C2/m."]}, "run_times": {"this_property": ["HSE06 single point with band energies (6 atoms, 120 k-points, bands at 4 k-points): 27 s on 16 vCPUs (AMD EPYC).", "HSE06 single point (6 atoms, 120 k-points): 46 s on 16 vCPUs (Intel Xeon).", "HSE06+SOC single point (6 atoms, 120 k-points): 1.8 min on 16 vCPUs (AMD EPYC).", "Together these used 49 vCPU-minutes."]}}